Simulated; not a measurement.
{"formula": "Mn2Rh", "space_group": "Cmcm", "property": "electric field gradients and quadrupole couplings", "method": {"name": "r²SCAN", "program": "dft", "known_error": "In our tests on 74 crystals, none a known magnet or with a U, 83 quadrupole couplings lay typically 10% from the measured ones, but small ones can be far off, and in four salts with nearly degenerate d orbitals Fe's Mössbauer splittings were mostly 1.6 to 3 times too large."}, "notes": ["The gradients are for atoms at rest. Vzz is the tensor's principal value of largest size. A coupling is the size of eQVzz/h, for the isotope's tabulated quadrupole moment Q (Stone, IAEA, INDC(NDS)-0833, 2021). A site's number counts its element's sites in the structure's order.", "The gradients are those of the magnetic state, whose order, uneven filling of the orbitals or slight distortion can give a site a gradient or an asymmetry that the structure's symmetry forbids. Where it makes a site's atoms differ, the largest is given. An NQR line leaves out the hyperfine field of that order, which would split it.", "The remaining notes are on the crystal's structure and ground state.", "r²SCAN can give a metal moments that are too large, or that the real one lacks, and can choose the wrong order.", "r²SCAN's large moments on Mn made several metals' volumes over 5% too large in our tests."], "caution": "Some of these results are doubtful; see the notes after them.", "structure": {"cell": {"a": 3.753, "b": 11.73, "c": 3.8}, "sites": [["Mn", "4c", 0, 0.0772, 0.25], ["Mn", "4c", 0, 0.7536, 0.25], ["Rh", "4c", 0, 0.413, 0.25]], "relaxed_in": "r²SCAN", "starting_structure": "a calculated one from the Alexandria database"}, "values": {"sites": {"Mn1": {"Vzz_1e21_V_per_m2": 1.96, "asymmetry": 0.44, "Vzz_axis": "along b", "isotope": "55Mn", "quadrupole_coupling_size_MHz": 15.6, "highest_NQR_line_MHz": 4.53}, "Mn2": {"Vzz_1e21_V_per_m2": -1.62, "asymmetry": 0.18, "Vzz_axis": "along b", "isotope": "55Mn", "quadrupole_coupling_size_MHz": 12.9, "highest_NQR_line_MHz": 3.86}, "Rh": {"Vzz_1e21_V_per_m2": 1.95, "asymmetry": 0.33}}}, "ground_state": {"method": "r²SCAN", "program": "dft", "energy_above_hull_meV_per_atom": 0, "magnetic_order": "antiferromagnetic"}, "notes_on_the_results": {"notes": ["By Löwdin's projections, Mn1's d orbitals hold 5.54 electrons, and dxy + dx²−y² − (dxz + dyz)/2 − dz² is +0.01, with z along the axis of Vzz; Mn2's d orbitals hold 5.54 electrons, and dxy + dx²−y² − (dxz + dyz)/2 − dz² is −0.03, with z along the axis of Vzz. These counts move charge from anions to cations, so they compare only between sites with like neighbours, and to about 0.03 electron. A positive imbalance makes Vzz more positive, but uneven p orbitals, which aren't counted, often outweigh it.", "At Rh, a coarser mesh of k-points may change the gradient by up to a quarter, or by 0.04 × 10²¹ V/m² where it is small."]}, "run_times": {"this_property": ["r²SCAN single point with electric field gradients, 2 runs (6 atoms, spin-polarised): 56 s (2,304 k-points) and 2.3 min (4,500 k-points) on 16 vCPUs (AMD EPYC).", "r²SCAN single point (6 atoms, 972 k-points, spin-polarised): 2.2 min on 4 vCPUs (AMD EPYC).", "Together these used 60 vCPU-minutes."]}}